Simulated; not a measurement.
{"formula": "CoFeTa4O12", "space_group": "Cmmm", "property": "band gap and magnetic moments under pressure", "method": {"name": "r²SCAN+U (U = 2.3 eV on Co and 2.5 eV on Fe), from cells of slightly less and more volume with the shape and atoms relaxed, at 0 K", "program": "dft", "known_error": "In our tests of r²SCAN on nine mostly stiff crystals without moments, the gap's dE/d ln V was on average 1.0 eV from the measured one and its dE/dP 7 meV per GPa, though a soft crystal's error per GPa can be many times that, and those tests say nothing of a magnet's slopes."}, "notes": ["The slopes leave out spin–orbit coupling, which can change them.", "The remaining notes are on the crystal's structure and ground state.", "In our tests on oxides, the gap in r²SCAN with a U missed measured ones by 0.5 eV on average, and was about as often too wide as too narrow.", "r²SCAN+U can choose the wrong magnetic order, or give one to a crystal that really has none."], "values": {"gap_slope_with_pressure_meV_per_GPa": -14.9, "gap_slope_with_log_volume_eV": 3.07, "least_direct_gap_slope_with_log_volume_eV": null, "log_moment_slope_with_log_volume": 0.07, "hydrostatic_bulk_modulus_GPa": 205}, "structure": {"cell": {"a": 6.718, "b": 6.745, "c": 9.182}, "sites": [["Co", "2a", 0, 0, 0], ["Fe", "2c", 0.5, 0, 0.5], ["Ta", "4k", 0, 0, 0.3302], ["Ta", "4l", 0, 0.5, 0.1685], ["O", "4h", 0.1889, 0, 0.5], ["O", "4i", 0, 0.3119, 0], ["O", "8n", 0, 0.2932, 0.32], ["O", "8o", 0.2046, 0, 0.1769]], "relaxed_in": "r²SCAN+U (U = 2.3 eV on Co and 2.5 eV on Fe)", "starting_structure": "a calculated one from the Materials Project"}, "ground_state": {"method": "r²SCAN+U", "program": "dft", "energy_above_hull_meV_per_atom": 0, "band_gap_eV": 2.08, "band_gap_with_spin_orbit_eV": 2.07, "magnetic_order": "antiferromagnetic"}, "notes_on_the_results": {"notes": ["With 2% less and more volume (steps of 0.02 in ln V), and the shape and atoms relaxed, in the same magnetic order, the pressure changes by +4.30 and −3.92 GPa, which is a bulk modulus of 205 GPa. Each 1% of volume changes a by 0.38%, b by 0.38% and c by 0.24%.", "The r²SCAN+U gap changes by −59 meV when squeezed and by +63 meV when stretched, so dE/d ln V is 3.07 eV and dE/dP is −14.9 meV per GPa.", "The least direct gap is given no slope, since the cell folds the bands of a smaller one.", "The integral of the spin density's size, which is 0.39 μB per atom, changes by −0.16% when squeezed and by +0.14% when stretched, so d ln m/d ln V is 0.07."]}, "run_times": {"this_property": ["r²SCAN+U relaxation in a fixed cell, 7 runs (36 atoms, 90 k-points, spin-polarised): from 80 s (2 steps) to 3.0 min (5 steps) on 16 vCPUs (AMD EPYC), summing to 17 min.", "r²SCAN+U single point with band energies, 3 runs (36 atoms, 90 k-points, spin-polarised): from 97 s to 2.7 min (both of those: bands at 57 k-points) on 16 vCPUs (AMD EPYC), summing to 6.2 min.", "Together these used 6.3 vCPU-hours."]}}